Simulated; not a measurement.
{"title": "The residual resistivity of Ni2Al3 (D513) with Ni on sites of Al, 12.0 for each 100 of all its sites, which is 20% of its Al sites", "composition, at.%": {"Al": 48.0, "Ni": 52.0}, "the perfect crystal": "Ni2Al3 (D513), P-3m1 (164)", "series": ["The residual resistivity of Ni2Al3 (D513) with Ni on sites of Al", "The residual resistivity of Ni2Al3 (D513) with defects, about 12 for each 100 of all the crystal's sites", "The residual resistivity of aluminides with the other element on sites of Al, about 12 for each 100 of all the crystal's sites"], "method": "The Kubo–Greenwood formula, summed by our own script on the levels and velocities of plane-wave PAW DFT in VASP 6.6.1, in r²SCAN, PBEsol and LDA, all on structures that PBEsol relaxed at 400 eV on 2×2×2 k-points. Each method has one self-consistent run on each cell, on 8 other inequivalent k-points, at 400 eV, with a Gaussian smearing of 0.1 eV and the PBE PAW datasets Al and Ni. These cells have no spin, since PBEsol, begun with parallel moments, had kept none over 0.15 μB by the end of its relaxation, though its iterations can lose weak ones. A periodic cell conducts perfectly by itself, so each one's conductivity, as a mean over directions, was summed with an added scattering rate η of 0.1 to 0.5 eV (a Lorentzian's half width), and fitted to 1/(ρ + aη) + cη. The result is the cells' mean ρ, and the extrapolation is our own. The atoms are at rest, so it leaves out phonons, as well as grain boundaries, surfaces, spin–orbit coupling and localisation beyond the cell.", "structures found by": "Three supercells of different shapes each had 120 Al and 80 Ni sites. In each, 24 random Al atoms were replaced by Ni. Each cell was shaken and relaxed on the learned potential PET-MAD, and PBEsol then relaxed its atoms and its cell. The disorder is frozen in, and wasn't annealed. We didn't calculate whether the crystal would hold so much, or would hold it in this form, so a real film may instead have other defects, clusters or a second phase.", "our tests": "We compared about 680 of our results with about 3 defects for each 100 sites, in PBEsol, with the dilute limit by another method and program, which they needn't match exactly. In hosts with ample carriers, about 530 defects with no spin gave a median of 0.99 times that limit, with four fifths between 0.78 and 1.22 times, and all between 0.3 and 2.5. Another 70 weak scatterers, whose limit is under 5 µΩ·cm, gave 0.8 to 2.3 times, and 34 that were run with spin 0.2 to 1.9. In semimetals and other hosts with few carriers, 46 gave 0.1 to 3.3 times. That leaves out the cases that we call unresolved and ten whose guests lay in another place, and no larger amount was compared. The functionals share these errors, so their spread is no bound on them.", "lab check": "This method narrowly passed its lab check on crystals. r²SCAN (or PBEsol, for three with moments) was off by a factor of 1.32 on average, where our limit for passing is 1.35, against the measured residual resistivities of 21 crystals with 2 to 26% of vacancies or solutes. It gave 0.6 to 1.3 times the measured value, but 3.5 times for one nitride whose perfect crystal is unstable. It put in the right order all ten pairs that differ only in amount, and whose measured values differ by over 20%. None had interstitials or exchanged atoms, and none was of NiAl, TiN, Ru, Mo, Rh or Ir.", "results": {"r²SCAN": {"the residual resistivity, in µΩ·cm": 70.3, "the same from each cell alone, µΩ·cm": [71.9, 68.7, 70.3], "the same from η of 0.2 to 0.6 eV, µΩ·cm": 71.9, "the same for the perfect crystal, which should give zero, µΩ·cm": 0.9, "states at the Fermi level, per eV and atom": 0.52, "the perfect crystal's states there": 0.25}, "PBEsol": {"the residual resistivity, in µΩ·cm": 65.0, "the same from each cell alone, µΩ·cm": [66.1, 63.3, 65.4], "the same from η of 0.2 to 0.6 eV, µΩ·cm": 66.7, "the same for the perfect crystal, which should give zero, µΩ·cm": 1.0, "states at the Fermi level, per eV and atom": 0.55, "the perfect crystal's states there": 0.28}, "LDA": {"the residual resistivity, in µΩ·cm": 63.6, "the same from each cell alone, µΩ·cm": [64.7, 62.0, 64.0], "the same from η of 0.2 to 0.6 eV, µΩ·cm": 65.3, "the same for the perfect crystal, which should give zero, µΩ·cm": 1.0, "states at the Fermi level, per eV and atom": 0.54, "the perfect crystal's states there": 0.28}}, "the methods' range, as % of their mean": 10, "the resistivity over the number of defects for each 100 of all the sites, µΩ·cm": {"r²SCAN": 5.9, "PBEsol": 5.4, "LDA": 5.3}, "each element's rough share of the states at the Fermi level within the atoms' spheres, in r²SCAN, %": {"Al": 8, "Ni": 92}, "the relaxed cells, in PBEsol": {"density, g/cm³": 5.54, "the perfect crystal's density, g/cm³": 4.89, "swelling over the perfect crystal with as many sites, % by volume (unsure by 0.5 points or more)": -3.2, "the largest principal strain of any cell against the perfect crystal, at equal volumes, % (unsure by up to 2 points)": 0.4, "rms move of the atoms from their sites, Å": 0.12, "shortest and typical distance from an atom of the first element to the nearest of the second, Å": {"Al–Al": [2.64, 2.74], "Al–Ni": [2.3, 2.37], "Ni–Ni": [2.32, 2.4]}}, "the first cell": {"vectors, Å": [[-5.923, 10.267, 4.841], [11.863, 6.848, 0.014], [-1.975, 3.39, -14.456]], "atoms, Å": [["Al", 5.92, 17.07, 4.69], ["Al", -0.13, 4.53, -12.71], ["Al", -1.98, 5.7, -6.52], ["Al", 0.1, 4.64, -7.9], ["Al", 9.86, 10.27, -4.64], ["Al", -2.08, 5.62, -1.75], ["Al", 0.05, 4.59, -3.09], ["Al", 9.8, 10.22, 0.27], ["Al", -2.06, 7.87, -12.64], ["Al", -3.9, 6.89, -9.95], ["Al", -3.91, 9.17, -6.45], ["Al", -1.96, 8.01, -7.94], ["Al", -3.9, 6.79, -4.68], ["Al", -4.0, 9.05, -1.7], ["Al", -1.92, 8.08, -3.11], ["Al", 7.86, 13.63, -0.01], ["Al", -2.11, 7.94, 1.81], ["Al", -5.89, 10.27, -9.99], ["Al", -6.02, 12.45, -6.46], ["Al", -3.95, 11.39, -7.94], ["Al", -0.01, 2.28, -6.51], ["Al", -3.94, 11.34, -3.13], ["Al", 5.93, 17.06, -0.04], ["Al", -0.05, 2.3, -1.69], ["Al", -3.97, 11.24, 1.78], ["Al", 1.99, 3.44, -4.91], ["Al", 2.01, 5.72, -1.64], ["Al", 4.02, 4.63, -3.05], ["Al", 1.95, 3.42, 0.04], ["Al", -0.07, 9.22, -11.3], ["Al", 1.97, 8.04, -12.74], ["Al", -0.04, 6.83, -9.83], ["Al", -0.04, 9.22, -6.49], ["Al", 1.98, 7.83, -7.88], ["Al", 0.07, 6.81, -4.98], ["Al", 0.11, 9.14, -1.63], ["Al", 2.0, 7.95, -3.11], ["Al", -0.02, 6.82, 0.05], ["Al", -1.88, 12.42, -11.26], ["Al", 2.11, 8.05, 1.65], ["Al", -1.99, 12.44, -6.44], ["Al", -0.01, 11.5, -7.98], ["Al", -1.94, 12.55, -1.67], ["Al", -0.08, 11.36, -3.13], ["Al", -1.95, 10.24, 0.0], ["Al", -1.99, 12.55, 3.13], ["Al", 0.06, 11.31, 1.75], ["Al", -4.01, 13.63, -9.76], ["Al", 1.98, 5.66, -11.4], ["Al", -1.79, 14.81, -7.88], ["Al", -3.96, 13.68, -4.82], ["Al", 3.82, 4.68, -7.86], ["Al", -0.03, 13.71, 4.73], ["Al", 4.02, 9.26, -11.4], ["Al", 6.06, 7.75, -12.69], ["Al", 4.01, 6.83, -9.84], ["Al", 3.98, 9.15, -6.5], ["Al", 5.91, 7.93, -7.91], ["Al", 3.93, 6.8, -5.04], ["Al", 3.93, 9.19, -1.62], ["Al", 5.86, 7.82, -3.05], ["Al", 2.1, 12.64, -11.36], ["Al", 2.02, 10.26, -9.58], ["Al", 2.08, 12.58, -6.49], ["Al", 4.0, 11.39, -7.92], ["Al", 2.02, 10.29, -4.76], ["Al", 1.94, 12.62, -1.7], ["Al", 4.06, 11.61, -3.08], ["Al", 2.22, 12.65, 3.08], ["Al", 1.82, 14.96, -7.9], ["Al", 0.04, 13.73, -4.76], ["Al", 0.18, 15.82, -1.72], ["Al", 0.04, 13.66, 0.23], ["Al", 7.91, 6.76, -4.63], ["Al", 7.83, 9.25, -1.74], ["Al", 9.9, 7.92, -3.07], ["Al", 7.89, 6.9, 0.35], ["Al", 5.89, 12.52, -11.47], ["Al", 5.96, 10.27, -9.6], ["Al", 5.93, 12.59, -6.5], ["Al", 7.99, 11.35, -7.95], ["Al", 5.98, 10.24, -4.68], ["Al", 5.81, 12.44, 3.06], ["Al", 3.99, 13.69, -9.51], ["Al", 4.05, 15.86, -6.45], ["Al", 6.04, 14.87, -7.95], ["Al", 3.79, 15.88, -1.69], ["Al", 5.82, 14.7, -3.09], ["Al", 3.92, 13.64, 0.49], ["Al", 3.82, 15.78, 3.13], ["Al", 6.11, 14.91, 1.8], ["Al", 8.0, 9.31, -11.35], ["Al", 3.86, 18.14, -7.94], ["Al", 1.93, 17.04, -4.85], ["Al", 7.92, 9.07, -6.5], ["Al", 4.02, 18.24, -3.13], ["Ni", -2.02, 5.66, -11.36], ["Ni", -0.05, 2.23, 0.69], ["Ni", -0.03, 4.53, -10.33], ["Ni", 9.87, 10.24, -9.68], ["Ni", -1.97, 5.69, -8.95], ["Ni", -0.03, 4.52, -5.49], ["Ni", -1.9, 5.72, -4.11], ["Ni", -0.06, 4.53, -0.65], ["Ni", -3.99, 9.09, -11.38], ["Ni", -2.01, 5.69, 0.68], ["Ni", -1.95, 8.07, -10.3], ["Ni", -3.91, 9.15, -8.95], ["Ni", -1.96, 7.99, -5.52], ["Ni", -3.99, 9.09, -4.07], ["Ni", -1.98, 7.95, -0.68], ["Ni", -3.94, 9.11, 3.14], ["Ni", -3.94, 9.08, 0.65], ["Ni", -3.86, 11.36, -10.3], ["Ni", -5.97, 12.48, -8.9], ["Ni", -3.99, 11.4, -5.51], ["Ni", 5.9, 17.1, -4.76], ["Ni", -5.92, 12.57, -4.07], ["Ni", -3.95, 11.37, -0.68], ["Ni", 0.02, 2.24, -4.1], ["Ni", -3.98, 11.43, 4.17], ["Ni", 2.01, 5.69, -4.09], ["Ni", 3.92, 4.59, -0.67], ["Ni", 1.95, 5.7, 0.76], ["Ni", 2.0, 8.0, -10.35], ["Ni", 0.05, 9.11, -8.9], ["Ni", 2.0, 8.04, -5.5], ["Ni", 0.03, 9.11, -4.1], ["Ni", 1.98, 7.95, -0.71], ["Ni", 0.01, 9.09, 0.77], ["Ni", 0.12, 11.43, -10.38], ["Ni", -1.9, 10.3, -9.58], ["Ni", -2.0, 12.58, -8.87], ["Ni", 0.03, 11.43, -5.52], ["Ni", -1.99, 10.27, -4.78], ["Ni", -1.98, 12.58, -4.07], ["Ni", 0.04, 11.39, -0.68], ["Ni", -2.0, 12.51, 0.75], ["Ni", -1.96, 14.78, -10.32], ["Ni", 1.98, 5.64, -13.75], ["Ni", -1.96, 14.79, -5.48], ["Ni", 1.98, 5.7, -6.52], ["Ni", 1.97, 5.72, -9.03], ["Ni", 4.01, 4.51, -5.47], ["Ni", 5.91, 5.69, 0.69], ["Ni", 5.97, 8.03, -10.34], ["Ni", 3.98, 9.09, -8.94], ["Ni", 5.96, 7.95, -5.49], ["Ni", 3.98, 9.1, -4.06], ["Ni", 5.93, 7.96, -0.69], ["Ni", 3.98, 6.87, 0.08], ["Ni", 3.93, 11.39, -12.75], ["Ni", 4.02, 9.15, 0.73], ["Ni", 3.99, 11.43, -10.31], ["Ni", 2.01, 12.56, -8.9], ["Ni", 4.01, 11.4, -5.49], ["Ni", 2.0, 12.55, -4.09], ["Ni", 3.93, 11.5, -0.69], ["Ni", 2.04, 10.23, 0.02], ["Ni", 3.95, 11.36, 1.71], ["Ni", 1.96, 12.44, 0.72], ["Ni", 2.0, 14.79, -10.26], ["Ni", 0.01, 13.67, -9.61], ["Ni", 0.03, 15.94, -6.48], ["Ni", -0.05, 15.95, -9.03], ["Ni", 2.03, 14.79, -5.5], ["Ni", 2.01, 14.78, -3.09], ["Ni", -0.03, 15.97, -4.07], ["Ni", 2.01, 14.76, -0.57], ["Ni", 5.93, 5.69, -1.71], ["Ni", 1.89, 14.81, 1.82], ["Ni", 5.9, 5.68, -4.14], ["Ni", 1.91, 14.92, 4.23], ["Ni", 7.91, 9.06, -4.09], ["Ni", 9.82, 7.97, -0.68], ["Ni", 7.87, 11.44, -12.71], ["Ni", 7.77, 9.18, 0.64], ["Ni", 7.91, 11.45, -10.31], ["Ni", 6.01, 12.57, -8.94], ["Ni", 7.93, 11.38, -5.53], ["Ni", 6.01, 12.45, -1.71], ["Ni", 7.9, 11.41, -3.08], ["Ni", 6.01, 12.51, -4.12], ["Ni", 7.9, 11.39, -0.64], ["Ni", 5.88, 10.29, -0.18], ["Ni", 7.91, 11.44, 1.76], ["Ni", 5.93, 12.48, 0.7], ["Ni", 5.91, 14.8, -10.34], ["Ni", 3.98, 15.96, -8.92], ["Ni", 6.01, 14.81, -5.5], ["Ni", 4.0, 13.7, -4.75], ["Ni", 3.93, 15.96, -4.07], ["Ni", 5.83, 14.72, -0.66], ["Ni", 4.0, 15.95, 0.75], ["Ni", 3.91, 18.16, -10.32], ["Ni", 1.94, 17.09, -9.6], ["Ni", 7.91, 9.12, -13.75], ["Ni", 3.9, 18.19, -5.53], ["Ni", 7.92, 9.07, -8.92], ["Ni", 9.87, 7.95, -5.51]]}, "run_times": ["relaxations with the learned potential PET-MAD, and not DFT, 4 runs (200 atoms): 23 to 140 s each on 4 vCPUs (AMD EPYC, Intel Xeon).", "PBEsol test for moments, in VASP, 4 runs (200 atoms): 869 to 2,888 s each on 32 vCPUs (AMD EPYC, Intel Xeon).", "PBEsol relaxation, in VASP, 4 runs (200 atoms): 1,099 to 6,645 s each on 32 vCPUs (AMD EPYC).", "r²SCAN single point with optical matrix elements, in VASP, 6 runs (200 atoms): 2,421 to 3,965 s each on 32 vCPUs (AMD EPYC, Intel Xeon).", "PBEsol single point with optical matrix elements, in VASP, 6 runs (200 atoms): 1,544 to 4,425 s each on 32 vCPUs (AMD EPYC, Intel Xeon).", "LDA single point with optical matrix elements, in VASP, 6 runs (200 atoms): 1,010 to 3,372 s each on 32 vCPUs (AMD EPYC, Intel Xeon)."]}